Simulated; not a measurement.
{"fragment": "CH3OH", "formula": "CH4O", "covered_by": "(Cp)*, 4 in the cell, or 2.4 a nm²", "abbreviations": {"Cp": "cyclopentadienyl, C5H5"}, "face": "Mo(321)", "about": "Part of a network of reactions for the thermal atomic layer deposition of Mo on itself. The slab was cut from the crystal at rev-vdW-DF2's lattice (a = 3.149 Å), and is 8.2 Å thick, with its lowest 45% of atoms held. It has narrow (110) terraces, between close-packed steps. In rev-vdW-DF2's tests of this slab with Cl, CO and an adatom, a finer k-mesh than the energies' moved an energy of adsorption by up to 0.02 eV (0.9%), a wider cell (where the site was the same) by 0.010 eV (0.5%), and more held layers by 0.007 eV (0.4%), where the percentages are of those energies' mean size.", "method": "Plane-wave PAW DFT in our DFT code. rev-vdW-DF2 made the structures and vibrations, from starts that learned potentials proposed, and r²SCAN+rVV10, optB88-vdW and RPBE are single points on those structures. optB88-vdW is close kin to rev-vdW-DF2, so their agreement shows little. RPBE has no dispersion, so it binds large fragments too weakly, to the slab and to each other. A star marks what is adsorbed. Energies are electronic, with no zero-point energy unless they say so. PET-MAD ran with D3 dispersion. The slab is Mo99, with its lowest 45 atoms held, in a cell of 1.67 nm² by 25 Å, with a dipole correction. Its k-mesh is 2×2 shifted for structures and 2×2 shifted for energies, which are extrapolated from a Gaussian smearing of 0.2 eV. Each energy had a search for lower electronic states. rev-vdW-DF2's also tested for a magnet, and the other methods have spin only where it found one. In a bond or a structure the slab's atoms are marked (s) and the layer's (l), and z is from the slab's highest atom under the layer alone. Atoms count as bonded within 1.22 times the sum of their covalent radii plus 0.1 Å, and hollows of different stacking aren't told apart. Wavenumbers are with the slab held still, so by the reduced mass the stretch of a bond to one of its atoms is too low, by up to about half where that atom is much the lighter. The layer is held still too, so the stretch of a heavy atom's bond to one of its light atoms can be several times too low. The layer's copies are spectators, and whatever the equation names is added to them. Every structure has that same count, which stay whole on the slab but are arranged anew, and its energy is taken against the layer alone, as its own search arranged it, which needn't be the lowest way. What is added can squeeze the spectators into the rest of a small cell, which can cost more than on a wide face at this coverage. Only a metal atom that is added, bare or in a complex, may bond to spectators, and not if one of its ligands is their like. Any other bond to one counts as another species, and so as another step. Whether such a layer would form, or last at a process's temperature, isn't tested here.", "the_layer_alone_in_rev-vdW-DF2": {"copies_by_their_bonds": {"C to 1 Mo; C to 2 Mo (×4)": 2, "C to 1 Mo (×4); C to 2 Mo": 2}}, "known_errors": ["Against 9 binding energies of H, O and small molecules on Ru, Rh and Ir, derived from measurements, the mean absolute error was 0.33 eV (29% of the mean size) in rev-vdW-DF2, 0.49 (43%) in r²SCAN+rVV10, 0.33 (29%) in optB88-vdW and 0.29 (25%) in RPBE. In rev-vdW-DF2, all of them were too strong. RPBE's error is mostly that of NH₃ and two alkanes, which it binds too weakly or not at all. In rev-vdW-DF2, 7 differences between them of over 0.2 eV (0.61 on average) were 25% off, and 100% had the right sign. So rev-vdW-DF2 missed our pass mark (0.2 eV and 25%, with differences under 50% off and 85% right in sign). Trends between faces are barely tested. No measured case had a halogen, a precursor or a large ligand, or was on Mo or a compound.", "That check is of clean faces. Among spectators only two values were checked, water's binding among O on Ru and CO's barrier to burning among O on Rh (with 0.44 of a layer, against the measured 0.5), and the mean absolute error was 0.18 eV (20% of the mean size) in rev-vdW-DF2, 0.33 (37%) in r²SCAN+rVV10, 0.18 (21%) in optB88-vdW and 0.27 (30%) in RPBE. These are too few for a pass.", "A lower arrangement may exist. A fragment that is no step's reactant has seldom had such a start.", "Of 161 random states and tops on covered faces, a search twice as long from another seed found one lower by over 0.1 eV for 29 (18%), by 1.12 eV at most, and only a higher one for 25. It found one for 1 of the 2 that had none.", "In 14 random cases with no spin in the narrower cells, VASP's r²SCAN+rVV10 gave the saddles' heights over their two ends within 0.008 eV of this program's on average (1.0% of their mean size), and 0.04 eV at worst."], "search": "The learned potential PET-MAD relaxed 65 starts, and then 32 changes to the lowest. Another learned potential relaxed the lowest again. DFT relaxed 4 of the proposed structures.", "reaction": "CH3OH(g) → CH3OH*", "its_energy_eV": {"covered": {"rev-vdW-DF2": -0.63, "r²SCAN+rVV10": -0.75, "optB88-vdW": -0.68, "RPBE": 0.16, "range": "0.91 eV, 164% of their mean size (0.12 eV without RPBE)", "signs": "differ, but only by RPBE's"}, "clean": {"rev-vdW-DF2": -1.04, "r²SCAN+rVV10": -1.2, "optB88-vdW": -1.05, "RPBE": -0.45}}, "rise_from_the_clean_face_eV": {"rev-vdW-DF2": 0.4, "r²SCAN+rVV10": 0.45, "optB88-vdW": 0.37, "RPBE": 0.61, "range": "0.24 eV, 52% of their mean size (0.08 eV without RPBE)", "signs": "agree"}, "in_rev-vdW-DF2": {"bonded": "O to 1 Mo", "bonded_on_the_clean_face": "O to 2 Mo", "bonds_to_the_slab_Å": {"O5–Mo(s)": [2.43]}, "own_bonds_Å": {"C1–H2": 1.1, "C1–H3": 1.1, "C1–H4": 1.1, "C1–O5": 1.45, "O5–H6": 1.01}, "bader_charge_e": -0.1, "bader_charges_e": {"C1": 0.44, "H2": 0.03, "H3": 0.03, "H4": 0.02, "O5": -1.13, "H6": 0.52}, "work_function_eV": {"the_layer_alone": 3.46, "with_it": 3.24}, "wavenumbers_cm-1": "98 112 141 173 188 228 553 923 1058 1117 1263 1401 1435 1445 2898 2941 3005 3032", "to_the_nearest_spectators_Å": ["H2–H(l) 2.43", "C1–H(l) 2.57", "O5–H(l) 2.63"], "structure_Å": "C1 0.00 0.00 2.79; H2 0.59 0.90 3.05; H3 0.36 -0.86 3.37; H4 -1.06 0.17 3.02; O5 0.15 -0.33 1.39; H6 -0.25 0.37 0.79; Mo(s) 1.94 -0.93 -0.15; H(l) 1.49 2.40 1.37; H(l) 2.51 -0.44 2.46; H(l) -0.67 -2.73 2.05"}, "notes": ["Some of the clean face's values are from a cell of another width."], "run_times": ["a search for a fragment's layers with the learned potential PET-MAD (189 atoms): 6,942 s on 16 vCPUs (AMD EPYC).", "anneals by molecular dynamics, and relaxations with a learned potential, and not DFT (139 atoms): 116 s on one shared H100.", "relaxations with a learned potential, and not DFT, 2 runs (139 to 145 atoms): 1 to 2 s each on one shared H100.", "rev-vdW-DF2 relaxation of a slab in our DFT code, 8 runs (139 to 145 atoms): 289 to 1,458 s each on 16 vCPUs (AMD EPYC, Intel Xeon).", "rev-vdW-DF2 single point on a slab in our DFT code, with a search for lower electronic states, 5 runs (139 to 145 atoms): 64 to 718 s each on 16 vCPUs (AMD EPYC).", "a search for a fragment's poses with the learned potential PET-MAD (105 atoms): 168 s on 16 vCPUs (Intel Xeon).", "a search for a fragment's poses among spectators with the learned potential PET-MAD (145 atoms): 667 s on 16 vCPUs (Intel Xeon).", "r²SCAN+rVV10 single point on a slab in our DFT code, with a search for lower electronic states, 2 runs (139 to 145 atoms): 261 to 346 s each on 16 vCPUs (AMD EPYC).", "optB88-vdW single point on a slab in our DFT code, with a search for lower electronic states, 2 runs (139 to 145 atoms): 95 to 253 s each on 16 vCPUs (Intel Xeon).", "RPBE single point on a slab in our DFT code, with a search for lower electronic states, 2 runs (139 to 145 atoms): 71 to 108 s each on 16 vCPUs (AMD EPYC, Intel Xeon).", "rev-vdW-DF2 force constants of an adsorbate by finite differences in our DFT code (145 atoms): 1,662 s on 16 vCPUs (Intel Xeon)."]}